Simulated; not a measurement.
{"formula": "Mn2Si", "space_group": "I4/mmm", "property": "magnetic ground state among collinear orders", "method": {"name": "r²SCAN", "program": "dft", "known_error": "On metals of V to Ni other than oxides and halides in our tests, it told rightly whether a magnet has a net moment or is an antiferromagnet in 82 of 96, made strong magnets' net moments 14% too large on average, and gave moments to 13 of 22 that have no magnetic order. Its competing phases and elements may have used one too. Put on one zero, their energies agreed within 0.13 meV per atom in nine of ten, but about one magnetic run in fifty ended in another state."}, "notes": ["The moments are spins alone, and a site's is that within a sphere whose radius is about 0.4 of its atom's shortest bond.", "r²SCAN can give a metal moments that are too large, or that the real one lacks, and can choose the wrong order."], "caution": "Some of these results are doubtful; see the notes after them.", "values": {"magnetic_order": "antiferromagnetic", "kind_of_order_is_decided_in_this_method": true, "net_moment_μB_per_formula_unit": 0.0, "site_moments_μB": {"Mn": [2.7, -2.7]}, "list_of_orders": [{"order": "the ground state's order (spins opposed in none of the Mn–Mn pairs at 2.64 Å, all at 2.66 Å and all at 3.25 Å)", "energy_meV_per_magnetic_atom": -287}, {"order": "spins opposed in none of the Mn–Mn pairs at 2.64 Å, all at 2.66 Å and none at 3.25 Å", "energy_meV_per_magnetic_atom": -233}, {"order": "spins opposed in all of the Mn–Mn pairs at 2.64 Å, half at 2.66 Å and none at 3.25 Å", "energy_meV_per_magnetic_atom": -107}, {"order": "spins opposed in none of the Mn–Mn pairs at 2.64 Å, none at 2.66 Å and all at 3.25 Å", "energy_meV_per_magnetic_atom": -64}, {"order": "parallel spins", "energy_meV_per_magnetic_atom": 0}]}, "structure": {"cell": {"a": 2.642, "c": 10.293}, "sites": [["Mn", "4e", 0, 0, 0.3421], ["Si", "2a", 0, 0, 0]], "relaxed_in": "r²SCAN", "starting_structure": "a calculated one from the Alexandria database"}, "ground_state": {"method": "r²SCAN", "program": "dft", "energy_above_hull_meV_per_atom": 141}, "notes_on_the_results": {"notes": ["By their coarse meshes of k-points, the list's energies can be several meV off.", "The crystal's relaxation moved far from the starting structure.", "Another structure of this formula, one built by analogy with a form of Ni₂Si, in space group Pnma, lies 63 meV per atom below the crystal.", "Spins are parallel out to 2.64 Å, and opposed in all of the Mn–Mn pairs at 2.66 Å and in all at 3.25 Å. The spins form alternating (001) layers, 1.9 to 3.3 Å apart.", "This is the lowest state found from 27 collinear starts. The list's distances and energies, per Mn, are from rougher runs with fewer k-points, on one structure close to the final one. With the two compared states relaxed and with the full k-points, this state lies 122 meV per Mn below parallel spins. The list leaves out further states, from +86 up."]}}